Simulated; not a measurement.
{"formula": "Rb2Cu2TiS4", "space_group": "P4_2/mcm", "property": "self-trapping of a carrier as a small polaron", "of": {"carrier": "electron"}, "method": {"name": "r²SCAN supercell at one k-point, searched from several distortions in PBEsol, with the carrier's self-interaction avoided by taking its energy from an orbital of the distorted, neutral cell and its forces from a run with a twentieth of it, and corrected for the cell's size", "program": "VASP 6.6.1, with our DFT code for the permittivities, and pydefect 0.10.1 for the correction", "known_error": "In 34 cases in oxides and halides, of which only three were free holes, it agreed with measurement on whether a carrier traps itself."}, "notes": ["A starting distortion around a single atom was calculated for Ti, and for no other element.", "The remaining notes are on the crystal's structure and ground state.", "r²SCAN puts Cu's and Ag's filled d levels too high, so such a compound's gap is typically 0.6 to 1.1 eV too narrow, and can close."], "caution": "Some of these results are doubtful; see the notes after them.", "structure": {"cell": {"a": 5.591, "c": 13.294}, "sites": [["Rb", "4i", 0.2611, 0.2611, 0], ["Cu", "4e", 0, 0.5, 0.25], ["Ti", "2b", 0, 0, 0.25], ["S", "8o", 0.2387, 0.2387, 0.3454]], "relaxed_in": "r²SCAN", "starting_structure": "a measured one from the Crystallography Open Database"}, "values": {"trapping_energy_eV": 0.0}, "ground_state": {"method": "r²SCAN", "program": "our DFT code", "energy_above_hull_meV_per_atom": 0, "magnetic_order": "none"}, "notes_on_the_results": {"notes": ["The supercell has 72 atoms, and its images lie 11.2 Å apart. In that cell, at one mean-value k-point, away from Γ, VASP relaxed one starting distortion with PBEsol, and then with r²SCAN the lowest that stayed localised. In r²SCAN, at that k-point, the undistorted cell's lowest empty orbital is 75% on Ti, 9% on Rb, 8% on S and 8% on Cu, counting only what lies within spheres about the atoms, which would miss much of it if it is s-like.", "No self-trapped electron was found. Held on a single Ti (one with 4 S neighbours), it costs 0.03 eV more than a free electron at the conduction-band bottom, and is on the verge of spreading out. So the trapping energy is given as 0, though that cost is within this method's error. A large polaron, wider than the cell, isn't ruled out."]}, "run_times": {"this_property": ["Our DFT code, r²SCAN single point (18 atoms, 32 k-points): 9 s on 4 vCPUs (AMD EPYC).", "Our DFT code, r²SCAN DFPT Γ-point phonons, permittivity and Born charges with their ground state (18 atoms, 32 k-points, further k-points of its own for the field's response): 53 s on 16 vCPUs (Intel Xeon).", "pydefect, finite-size charge corrections, 3 runs: 4 to 5 s each on 4 vCPUs (AMD EPYC), summing to 13 s."]}}